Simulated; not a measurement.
{"formula": "HfCoBN", "space_group": "P4/nmm", "property": "orbital make-up of the electronic states", "method": {"name": "r²SCAN, with Löwdin's projections of the states", "program": "our DFT code", "known_error": "In our tests on 61 crystals, our DFT code and VASP agreed within 0.05 eV on a centre and 1 point on a share nine times in ten, but another choice of orbitals often changes a share by 10 to 60% of itself, and typically moves a centre by 0.1 eV, or by 0.3 for an early metal's d and 0.7 for a metal's p."}, "notes": ["Our DFT code projects the states on free atoms' orbitals, made orthogonal by Löwdin's method, and our own script averages over energy, so counts and shares are approximate.", "A shell's centre is the mean energy of the middle 80% of its filled states, over all its element's atoms, and its marks are the means around their 10% and 90% points. Its count includes its share of the bonds, so a formally empty shell has one too.", "What a shell has below the lowest energy that is counted, as in the 2s bands of N, O and F, is left out, so its count can be short.", "Energies are from the Fermi level, and states are counted down to −12 eV. A shell may have gaps between its marks, so its centre is a mean and needn't be a level. Weight in a distant band can pull a mark far out, and the centre too.", "Densities of states are of both spins, and are converged to about 5%, except beside narrow peaks and in dips. Those at the Fermi level are averaged over about 0.1 eV, so beside a steep edge they take in its tail.", "The rest of the states lies in shells that aren't named, such as most elements' outer s, or in no orbital, as between the atoms. Most metals' empty p shells aren't projected on, so their neighbours' counts and shares take in part of that weight.", "These states are calculated without spin–orbit coupling, which would split Hf 5d.", "The remaining notes are on the crystal's structure and ground state.", "r²SCAN puts the magnetic metals Cr, Fe and Co too low in energy beside many of their compounds, so this crystal's energy above the hull may be too high."], "caution": "The crystal's structure or ground state is in some doubt; see the notes after the results.", "structure": {"origin_choice": 2, "cell": {"a": 3.33, "c": 7.14}, "sites": [["Hf", "2c", 0.25, 0.25, 0.3184], ["Co", "2a", 0.75, 0.25, 0], ["B", "2c", 0.25, 0.25, 0.8407], ["N", "2c", 0.25, 0.25, 0.6276]], "relaxed_in": "r²SCAN", "starting_structure": "a calculated one from the Alexandria database"}, "values": {"filled_shells": {"Hf 5d": {"electrons_per_atom": 2.5, "centre_eV": -4.38, "lower_mark_eV": -8.5, "upper_mark_eV": -0.7}, "Co 3d": {"electrons_per_atom": 7.8, "centre_eV": -2.34, "lower_mark_eV": -5.0, "upper_mark_eV": -0.6}, "B 2p": {"electrons_per_atom": 2.4, "centre_eV": -4.97, "lower_mark_eV": -7.8, "upper_mark_eV": -1.5}, "N 2p": {"electrons_per_atom": 4.1, "centre_eV": -5.72, "lower_mark_eV": -8.6, "upper_mark_eV": -2.3}}, "states_at_the_fermi_level_per_eV_per_atom": 0.47, "mean_states_per_eV_per_atom_in_ranges_from_the_fermi_level": {"−1.5 to 0 eV": 0.57, "−0.3 to 0 eV": 0.51, "0 to 0.3 eV": 0.42, "0 to 1.5 eV": 0.31}, "shares_at_the_fermi_level_percent": {"Co 3d": 48, "Hf 5d": 29, "N 2p": 7, "B 2p": 7, "the rest": 9}, "states_at_the_fermi_level_per_eV_per_atom_of_its_element": {"Hf 5d": 0.55, "Co 3d": 0.9, "B 2p": 0.13, "N 2p": 0.13}}, "ground_state": {"method": "r²SCAN", "program": "our DFT code", "energy_above_hull_meV_per_atom": 117, "magnetic_order": "antiferromagnetic", "kind_of_order_is_decided_in_this_method": false}, "notes_on_the_results": {"notes": ["Within 1.5 eV of the Fermi level the density of states, per eV and atom and averaged over about 0.1 eV, is highest (0.86) at −1.15 eV. It stays above half of that from −1.48 to +0.13 eV. Within 1.5 eV of the Fermi level it is lowest (0.14) at +0.95 eV.", "The remaining notes are on the crystal's structure and ground state.", "The magnetic order is undecided, since the lowest states are too close to rank with confidence. DFT often gives a metal weak moments that the real one lacks, so this one's may not be real."]}, "run_times": {"this_property": ["Our DFT code, r²SCAN single point with density of states (16 atoms, 396 k-points, 2,420-point k-mesh for the density of states, spin-polarised): 3.8 min on 16 vCPUs (Intel Xeon)."]}}